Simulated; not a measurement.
{"formula": "C4H8ClCuOS", "space_group": "P2_1/c", "property": "one free layer's structure and bands, and the energy to peel it off the crystal", "method": {"name": "r²SCAN+rVV10, with HSE06 for the gap that is marked so", "program": "dft", "known_error": "In our tests its exfoliation energies lay within the wide scatter of measurements for three crystals and 35% under the one measurement for a fourth, the gaps of 11 monolayers were on average a fifth narrower than tunnelling spectra give on a substrate (which itself narrows them), and the ionisation energies of three dichalcogenides were within 0.15 eV of the usual values on a substrate, so that with the narrow gaps their affinities came out 0.4 to 0.6 eV too large, while wide-gap BN's ionisation energy was 1.5 eV too small. Those tests were all without HSE06."}, "notes": ["The layer's values leave out spin–orbit coupling.", "The shortest contact between the crystal's layers is H–O.", "The layer was relaxed with about 14 Å of vacuum between its images, keeping its symmetry, and wasn't tested for distortions or unstable vibrations. Its cell is converged to about 0.3% by its stress, with any steps made between relaxations in fixed cells.", "The space group and the ground state are the bulk crystal's, as are the sizes of the errors in the later notes, though their warnings about the method hold for the layer too.", "The remaining notes are on the crystal's structure and ground state.", "r²SCAN binds monovalent Cu in halides too weakly against divalent Cu and the metal, by 0.3 to 0.5 eV for each Cu atom in our tests against measurement. So it makes the real CuCl, CuBr and CuI unstable, and halides with less Cu too stable.", "r²SCAN+rVV10 puts Cu's and Ag's filled d levels too high, so such a compound's gap is typically 0.6 to 1.1 eV too narrow, and can close."], "caution": "Some of these results are doubtful; see the notes after them.", "structure": {"free_layer": {"layer_group_in_its_standard_setting": "p2_1/b11", "cell": {"a": 6.38, "b": 11.055, "gamma": 90.0}, "columns": ["element", "x", "y", "height_Å"], "atoms": [["Cu", 0.0498, 0.1422, -0.129], ["Cu", 0.4502, 0.6422, -0.129], ["Cu", 0.5498, 0.3578, 0.129], ["Cu", 0.9502, 0.8578, 0.129], ["H", 0.1758, 0.6411, -4.512], ["H", 0.3242, 0.1411, -4.512], ["H", 0.5713, 0.9065, -3.412], ["H", 0.9287, 0.4065, -3.412], ["H", 0.1339, 0.1087, -3.26], ["H", 0.3661, 0.6087, -3.26], ["H", 0.5218, 0.2702, -2.884], ["H", 0.9782, 0.7702, -2.884], ["H", 0.5951, 0.7641, -2.604], ["H", 0.9049, 0.2641, -2.604], ["H", 0.0, 0.6195, -2.279], ["H", 0.5, 0.1195, -2.279], ["H", 0.2361, 0.9453, -2.156], ["H", 0.2639, 0.4453, -2.156], ["H", 0.0491, 0.4198, -1.046], ["H", 0.4509, 0.9198, -1.046], ["H", 0.5491, 0.0802, 1.046], ["H", 0.9509, 0.5802, 1.046], ["H", 0.7361, 0.5547, 2.156], ["H", 0.7639, 0.0547, 2.156], ["H", 0.0, 0.3805, 2.279], ["H", 0.5, 0.8805, 2.279], ["H", 0.0951, 0.7359, 2.604], ["H", 0.4049, 0.2359, 2.604], ["H", 0.0218, 0.2298, 2.884], ["H", 0.4782, 0.7298, 2.884], ["H", 0.6339, 0.3913, 3.26], ["H", 0.8661, 0.8913, 3.26], ["H", 0.0713, 0.5935, 3.412], ["H", 0.4287, 0.0935, 3.412], ["H", 0.6758, 0.8589, 4.512], ["H", 0.8242, 0.3589, 4.512], ["C", 0.2475, 0.1761, -3.615], ["C", 0.2525, 0.6761, -3.615], ["C", 0.017, 0.3319, -2.972], ["C", 0.483, 0.8319, -2.972], ["C", 0.088, 0.7004, -2.554], ["C", 0.412, 0.2004, -2.554], ["C", 0.1475, 0.3796, -1.819], ["C", 0.3525, 0.8796, -1.819], ["C", 0.6475, 0.1204, 1.819], ["C", 0.8525, 0.6204, 1.819], ["C", 0.588, 0.7996, 2.554], ["C", 0.912, 0.2996, 2.554], ["C", 0.517, 0.1681, 2.972], ["C", 0.983, 0.6681, 2.972], ["C", 0.7475, 0.3239, 3.615], ["C", 0.7525, 0.8239, 3.615], ["O", 0.1416, 0.2829, -4.012], ["O", 0.3584, 0.7829, -4.012], ["O", 0.6416, 0.2171, 4.012], ["O", 0.8584, 0.7171, 4.012], ["S", 0.2064, 0.7581, -1.018], ["S", 0.2936, 0.2581, -1.018], ["S", 0.7064, 0.7419, 1.018], ["S", 0.7936, 0.2419, 1.018], ["Cl", 0.6558, 0.5079, -1.409], ["Cl", 0.8442, 0.0079, -1.409], ["Cl", 0.1558, 0.9921, 1.409], ["Cl", 0.3442, 0.4921, 1.409]], "relaxed_in": "r²SCAN+rVV10"}, "bulk_crystal": {"cell": {"a": 9.166, "b": 6.382, "c": 11.144, "beta": 103.36}, "sites": [["Cu", "4e", 0.0114, 0.0627, 0.142], ["H", "4e", 0.1032, 0.0545, 0.4354], ["H", "4e", 0.2366, 0.2567, 0.489], ["H", "4e", 0.2645, -0.0057, 0.6748], ["H", "4e", 0.2717, 0.5973, 0.8107], ["H", "4e", 0.3289, 0.5161, 0.3382], ["H", "4e", 0.361, 0.1361, 0.1766], ["H", "4e", 0.363, 0.5881, 0.9704], ["H", "4e", 0.5068, 0.1861, 0.7445], ["C", "4e", 0.1943, 0.1463, 0.4141], ["C", "4e", 0.2895, 0.0876, 0.7592], ["C", "4e", 0.3174, 0.0068, 0.3892], ["C", "4e", 0.4028, 0.2414, 0.2551], ["O", "4e", 0.4401, 0.1242, 0.3662], ["S", "4e", 0.112, 0.1966, 0.7788], ["Cl", "4e", 0.159, 0.6523, 0.5425]], "relaxed_in": "r²SCAN+rVV10", "starting_structure": "a measured one from the Crystallography Open Database"}}, "values": {"exfoliation_energy_meV_per_Å2": 15.3, "exfoliation_energy_meV_per_atom": 17, "layer_band_gap_eV": 3.48, "layer_gap_is_direct": true, "layer_valence_top_at": "Γ", "layer_conduction_bottom_at": "Γ", "layer_band_gap_hse06_eV": 4.78, "layer_ionisation_energy_eV": 5.12, "layer_electron_affinity_eV": 1.65, "layer_magnetic_order": "none", "layer_thickness_between_outermost_nuclei_Å": 9.02, "layer_strain_when_freed_percent": {"least": -0.8, "greatest": 0.0}, "layer_spacing_in_the_crystal_Å": 8.92, "shortest_contact_between_layers_Å": 2.26}, "ground_state": {"method": "r²SCAN+rVV10", "program": "dft", "energy_above_hull_meV_per_atom": 141, "magnetic_order": "none"}, "notes_on_the_results": {"notes": ["Where the edges lie is less sure than the gap, since other valleys may come close.", "In HSE06, by the DFT code, at the same positions and without spin–orbit coupling, the layer's gap is 4.78 eV, direct or nearly so. The crystal's gap in HSE06 is 4.66 eV."]}, "run_times": {"this_property": ["r²SCAN+rVV10 single point, 11 runs (64 atoms): from 10 s (24 k-points) to 16 s (8 k-points, cell with vacuum) on 16 vCPUs (AMD EPYC), summing to 2.3 min.", "r²SCAN+rVV10 relaxation in a fixed cell, 6 runs (64 atoms): from 18 s (24 k-points, 8 steps) to 59 s (8 k-points, cell with vacuum, 9 steps) on 16 vCPUs (AMD EPYC), summing to 4.0 min.", "r²SCAN+rVV10 single point with band energies, 2 runs (64 atoms, 8 k-points, cell with vacuum): 36 s (bands at 24 k-points) and 61 s (bands at 44 k-points) on 16 vCPUs (AMD EPYC).", "HSE06 single point with band energies (64 atoms, 4 k-points, bands at 3 k-points, cell with vacuum): 50 s on 32 vCPUs (AMD EPYC).", "HSE06 single point with band energies (64 atoms, 12 k-points, bands at 3 k-points): 39 s on 16 vCPUs (AMD EPYC).", "Together these used 2.7 vCPU-hours."]}}